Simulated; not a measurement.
{"property": "capture of carriers at a defect's level", "host": "silicon", "formula": "Si", "space_group": "Fd-3m", "defect": "an interstitial F next to an interstitial O", "symbol": "F_i–O_i", "level": "(0/-1)", "method": "Every value is calculated by DFT, and not measured, in our plane-wave PAW DFT code. Each is under its method's name: the screened hybrid HSE06; DD-r²SCAN, which is r²SCAN with a share of 1/ε∞ = 0.089 of unscreened exact exchange; the middle-range hybrid HISS; or plain r²SCAN, whose gap is too narrow. The cell has 216 sites, on r²SCAN's lattice, with a shifted 2×2×2 k-mesh and smooth cutoffs centred on 510 eV (HSE06 and HISS) and 570 eV (DD-r²SCAN and r²SCAN). Each charge's start came from a search of many sites, shapes and spins in r²SCAN and HSE06, on an earlier build. HSE06 relaxed those starts. To find two states that a downhill path joins, one charge's structure is then given the other charge and relaxed. Each method relaxed both states at those spins, and followed each along the line through the minima, with closed shells kept unpolarised. Lower electronic states were searched for at both minima's structures, and not at the other points. The points take a looser SCF tolerance than the default, which moved a test's energy by under 0.2 meV. Where the carrier leaves its orbital on the defect, the difference of the two curves is extended as a straight line. Levels have Kumagai and Oba's correction (Phys. Rev. B 89, 195205), and count from that method's own band edges. Cross-sections follow Alkauskas, Yan and Van de Walle (Phys. Rev. B 90, 075202), on each method's anharmonic curves. All take HSE06's electron–phonon coupling with the bands within 26 meV of the edge, uncorrected for the cell's charge, and a point charge's Sommerfeld factor at HSE06's harmonic mean mass. That analysis is by our own code. There is no spin–orbit coupling, dispersion term, vibrational entropy or narrowing of the gap by vibrations.", "lab_check": {"result": "This kind missed most of the marks that were set before it was compared with measurements. Only its levels passed. The figures are HSE06's, mostly for Si, Ge and GaN, and no gate oxide or silicon nitride was checked.", "levels": "Passed in HSE06 and DD-r²SCAN, and missed in the other two. 55 of 57 were found, and missed by 0.13 eV on average (10% of the gap), and by up to 0.67. DD-r²SCAN's missed by 0.13, HISS's by 0.18 and r²SCAN's by 0.28. Differences within a host missed by 0.14 eV, which is 90% of their mean size, though those over 0.2 eV had the right sign in 93% of pairs. The only three in oxides (Ga₂O₃ and ZnO) were all about 0.4 eV too shallow (34 to 71% of their depth). HSE06's gaps of GaN and AlN are 8% too narrow, and the other hybrids' 5 to 16% too wide. Oxides' gaps may be further off.", "relaxation_energies": "Missed. 20 were too large by 0.17 eV on average (53% of the measured mean), as an offset and not a factor, and the other hybrids' were larger still. In GaN about 0.07 eV of that comes from how the measured ones are defined. Changes within a host were good to 28%, and those over 0.1 eV had the right sign in 96% of pairs. Ten phonon energies were 37% too low, largely as they leave out the ions beyond the cell.", "light": "Missed. All 16 energies were too low, by 0.45 eV on average (17%; DD-r²SCAN's missed by 12% and HISS's by 11%) and by up to 1.3 in ZnO, though changes over 0.2 eV within a host all had the right sign. Ten widths in GaN were within 11% on average, but their order was unreliable.", "cross_sections": "Missed badly. 30 of 44 got a value. The 16 that release under three times their relaxation energy were off by a median factor of 10, and by up to 10⁵. The other 14 were off by a median factor of about 6,000, and by up to 10¹⁰ or more, nearly all too low, as were all 7 at attractive centres.", "barriers": "Missed. The cross-sections' own had a value for only 11, which missed by 0.02 eV on average, or as much as their size. Of the 16 classical barriers on the curves, 8 were under 0.1 eV, and the rest were 0.12 to 2.3 eV. So a high barrier or a small cross-section here doesn't show that the real capture is slow."}, "known_error": "A random sample, of 69 levels of 25 defects, was repeated in HSE06 in a cell about twice as large, at one k-point. In gaps over 2 eV the levels moved by 0.3% of the gap on average, the relaxation energies by 1.5% of their mean and the barriers by 5% of theirs. In narrower gaps those were 1.3%, 7% and 27%, the last mostly in a few cases. Cross-sections typically moved under twofold, but at worst by over 10⁵ (in Ge). By the later, fuller set of those repeats, about one in nine distances between the minima, and one in seven Huang–Rhys factors, moved by 10% or more. Searching 26 crossings in all coordinates changed their barriers by about 20% of their mean, and lowered 5 by over 0.1 eV. In a small cell, VASP's HSE06 repeated 172 sums of the two relaxation energies to 0.3% of their mean in the wider gaps, and to 0.5% in the narrower. In one more it ended in another electronic state, and was 55% higher. A barrier that rests on an extended curve is rough. Searching 61 defects again, with three times the random moves, found a lower state at 7 of their 183 stable charges (4%).", "definitions": "Q is the mass-weighted distance along the straight line from the higher charge's minimum (x = 0) to the lower's (x = 1). A charge's relaxation energy is its energy at the other's structure above its own minimum. Its phonon energy is from the cell's curvature along Q about that minimum, and its Huang–Rhys factor counts the phonons in its relaxation. A barrier on the curves is the least classical energy at which the two states meet, with the carrier at its band's edge. Tunnelling or a crossing off the line can make a real activation energy far lower, and a repulsive centre's field adds to it. Marcus's is (released − λ)²/4λ, for the mean relaxation energy λ, where the two are within twofold. A capture is inverted if it releases more than the final charge's relaxation energy. Light's energies are vertical ones, between the level and that band's edge. They're given where they lie in the gap and both charges keep the carrier on the defect, and don't show that it glows. A width is at half height, for a Gaussian. It takes one vibration along the line for all those in the cell, and so is narrower than they would give wherever soft and stiff ones both take part. A cross-section is for direct capture by many phonons alone, into one final structure, and is the coefficient over √(3kT/m), with the density-of-states mass. It leaves out capture through excited or hydrogen-like states, other vibrations, Auger capture and light, so a real one can be far larger. The carrier is taken to be in its band, though many oxides trap holes by themselves. A host's atom between the sites, with an empty site beside it, has sometimes just swung aside by about 1 Å, with its bonds whole. A small v is a vacancy.", "notes_with_values_in_HSE06_unless_they_name_another_method": ["Some of these results are doubtful; see the notes after them."], "band_gap_eV": {"HSE06": 1.14, "DD-r²SCAN": 1.15, "HISS": 1.42, "r²SCAN": 0.77}, "level_above_valence_band_eV": {"HSE06": 1.19, "DD-r²SCAN": 1.2, "HISS": 1.53, "r²SCAN": 0.92}, "distance_between_the_minima_u½Å": {"HSE06": 1.61, "DD-r²SCAN": 1.51, "HISS": 1.58, "r²SCAN": 1.39}, "longest_move_of_an_atom_Å": {"HSE06": 0.28, "DD-r²SCAN": 0.26, "HISS": 0.27, "r²SCAN": 0.24}, "states": [{"charge": 0, "net_spin_μB": 1, "structure_in_HSE06": "One O lies between the sites, with 2 Si at 1.61 to 1.65 Å. One F lies between the sites, with 1 Si at 1.62 Å. Those two atoms are 2.49 Å apart. Of the host's other atoms, these have drawn apart: Si–Si from 2.36 to 3.65 Å.", "relaxation_energy_eV": {"HSE06": 0.17, "DD-r²SCAN": 0.16, "HISS": 0.19, "r²SCAN": 0.12}, "phonon_energy_meV": {"HSE06": 23, "DD-r²SCAN": 23, "HISS": 25, "r²SCAN": 22}, "Huang_Rhys_factor": {"HSE06": 7.5, "DD-r²SCAN": 6.8, "HISS": 7.8, "r²SCAN": 5.5}}, {"charge": -1, "net_spin_μB": 0, "structure_in_HSE06": "One Si lies between the sites, with 5 Si at 2.32 to 2.93 Å and 1 F at 2.70 Å. One O lies between the sites, with 2 Si at 1.61 to 1.65 Å. One F lies between the sites, with 1 Si at 1.61 Å. A 4-fold site of Si is empty, 1.25 Å from the Si, 2.51 Å from the O and 1.67 Å from the F.", "relaxation_energy_eV": {"HSE06": 0.13, "DD-r²SCAN": 0.12, "HISS": 0.14, "r²SCAN": 0.08}, "phonon_energy_meV": {"HSE06": 24, "DD-r²SCAN": 23, "HISS": 25, "r²SCAN": 21}, "Huang_Rhys_factor": {"HSE06": 5.6, "DD-r²SCAN": 4.9, "HISS": 5.6, "r²SCAN": 3.6}}], "electron_capture": {"reaction": "F_i–O_i(0) + e⁻ → F_i–O_i(-1)", "centre": "neutral", "energy_released_eV": {"HSE06": -0.05, "DD-r²SCAN": -0.05, "HISS": -0.11, "r²SCAN": -0.14}, "barrier_on_the_curves_eV": {"HSE06": 0.07, "DD-r²SCAN": 0.07, "HISS": 0.12, "r²SCAN": 0.14}, "Marcus's_barrier_eV": {"HSE06": 0.07, "DD-r²SCAN": 0.06, "HISS": 0.11, "r²SCAN": 0.15}, "absorbed_light_that_frees_the_carrier_eV": {"HSE06": 0.12, "DD-r²SCAN": 0.11, "HISS": 0.08}, "direct_multiphonon_cross_section_at_300_K_cm²": {"HSE06": 5.2e-16, "DD-r²SCAN": 5.8e-16}, "its_range_among_the_hybrids_in_decades": 0.0, "in_HSE06": {"coupling_eV_per_u½Å": 0.052, "coupling_taken_at": "F_i–O_i(-1)", "Sommerfeld_factor_at_300_K": 1.0, "coefficient_at_300_K_cm³_per_s": 1.1e-08, "cross_section_cm²": {"150 K": 9.6e-17, "450 K": 8.1e-16}, "its_activation_energy_near_300_K_eV": 0.04}}, "hole_capture": {"reaction": "F_i–O_i(-1) + h⁺ → F_i–O_i(0)", "centre": "attractive", "energy_released_eV": {"HSE06": 1.19, "DD-r²SCAN": 1.2, "HISS": 1.53, "r²SCAN": 0.92}, "barrier_rests_on_an_extended_curve_in": "HSE06, DD-r²SCAN, HISS and r²SCAN", "barrier_on_the_curves_eV": {"HSE06": "2.1 to over 2.5, by where the extension begins", "DD-r²SCAN": "2.3 to over 2.5, by where the extension begins", "HISS": "over 2.5", "r²SCAN": "1.5 to 2.3, by where the extension begins"}, "Marcus's_barrier_eV": {"HSE06": 1.78, "DD-r²SCAN": 2.07, "HISS": "over 2.5", "r²SCAN": 1.69}, "emitted_light_eV": {"HSE06": 1.02, "DD-r²SCAN": 1.04, "HISS": 1.34}, "its_width_at_0_K_eV": {"HSE06": 0.15, "DD-r²SCAN": 0.15, "HISS": 0.17}, "doubts_on_the_cross_section": "An attractive centre often captures much faster through its hydrogen-like states.", "direct_multiphonon_cross_section_at_300_K_cm²": {"HISS": "under 1e-24"}, "in_HSE06": {"coupling_eV_per_u½Å": 0.0036, "coupling_taken_at": "F_i–O_i(0)", "Sommerfeld_factor_at_300_K": 6.9}}, "agreement_between_methods": {"the_level_lies": {"outside the gap": "HSE06, DD-r²SCAN, HISS and r²SCAN"}, "the_electron's_capture_is": {"not inverted": "HSE06, DD-r²SCAN, HISS and r²SCAN"}, "the_hole's_capture_is": {"inverted": "HSE06, DD-r²SCAN, HISS and r²SCAN"}, "range_of_λ_among_the_hybrids_as_percent_of_its_mean": 20}, "atoms_in_HSE06": {"orbital_that_takes_the_carrier": "By Löwdin's projections at x = 0.5 and one k-point, which can make like atoms differ, it has 36% on Si3 (mostly p), and 16% on the half of the atoms that is furthest from the defect.", "bonds_and_near_distances_that_change_most_Å_from_0_to_-1": ["Si1–F1 1.619 → 1.606", "Si10–Si12 2.354 → 2.366", "Si11–Si13 2.354 → 2.366", "Si9–Si3 2.306 → 2.317", "Si8–Si3 2.306 → 2.317", "Si4–Si7 2.366 → 2.359"], "columns": "atom | place at x = 0, in Å from the defect's middle | move to x = 1, in Å | moments at x = 0 and 1, in μB", "nearest_atoms": ["O1 | 0.77 -0.77 -0.60 | -0.01 0.01 -0.01 | 0.01 0.00", "F1 | -0.77 0.77 0.60 | -0.02 0.02 0.04 | 0.03 0.00", "Si1 | 0.35 -0.35 0.90 | -0.02 0.02 -0.01 | 0.01 0.00", "Si2 | 1.85 -1.85 -1.24 | -0.01 0.01 0.00 | 0.00 0.00", "Si3 | -1.56 1.56 -1.55 | -0.16 0.16 -0.17 | 0.35 0.00", "Si4 | -2.53 2.53 0.33 | 0.03 -0.03 0.00 | 0.04 0.00", "Si5 | 1.88 1.04 1.92 | 0.00 0.00 -0.01 | 0.00 0.00", "Si6 | -1.04 -1.88 1.92 | 0.00 0.00 -0.01 | 0.00 0.00", "Si7 | -1.01 3.73 1.70 | 0.00 -0.01 0.00 | 0.01 0.00", "Si8 | 0.41 2.40 -2.42 | -0.01 -0.02 0.02 | 0.04 0.00", "Si9 | -2.40 -0.41 -2.42 | 0.02 0.01 0.02 | 0.04 0.00", "Si10 | -0.99 3.74 -3.75 | 0.01 -0.02 0.02 | 0.04 0.00", "Si11 | -3.74 0.99 -3.75 | 0.02 -0.01 0.02 | 0.04 0.00", "Si12 | 0.36 5.10 -5.11 | -0.01 0.00 0.00 | 0.03 0.00", "Si13 | -5.11 -0.36 -5.11 | 0.00 0.01 0.00 | 0.03 0.00"]}, "curves_in_HSE06": {"columns": "x | Q in u½Å | the cell's energy in eV above its own minimum, of F_i–O_i(0) | of F_i–O_i(-1). Brackets mark a point that the curve leaves out, as one charge's electrons are changing their state there or before it, and a dash one that wasn't obtained.", "points": ["-3.44 | -5.53 | 2.726 | –", "-3.06 | -4.93 | 1.651 | –", "-1.99 | -3.20 | 0.437 | (0.651)", "-0.92 | -1.48 | 0.123 | (0.352)", "0.00 | 0.00 | 0.000 | 0.133", "0.25 | 0.40 | 0.010 | 0.081", "0.50 | 0.80 | 0.041 | 0.039", "0.75 | 1.21 | 0.095 | 0.010", "1.00 | 1.61 | 0.172 | 0.000", "1.93 | 3.11 | 0.690 | 0.186", "2.64 | 4.24 | (1.331) | 0.629", "3.37 | 5.41 | (2.206) | 1.402", "4.16 | 6.70 | – | 2.572"]}, "host_crystal": {"primitive_cell_Å": ["0.0000 2.7221 -2.7221", "-2.7221 -2.7221 0.0000", "0.0000 2.7221 2.7221"], "supercell_matrix": [[-3, -6, -3], [-3, 0, 3], [-3, 0, -3]], "nearest_image_Å": 16.3, "means_over_directions_in_HSE06": {"optical_permittivity": 11.22, "static_permittivity": 11.2}, "masses_of_one_band_and_valley_in_HSE06": {"electron": {"density_of_states": 0.32, "harmonic_mean": 0.26}, "hole": {"density_of_states": 0.57, "harmonic_mean": 0.22}}}, "notes_on_the_results": {"notes_with_values_in_HSE06_unless_they_name_another_method": ["F_i–O_i(0) is never the lowest charge (a negative U), by at least 0.32 eV: +1 and -1 are equal at 0.74 eV from the valence band's edge.", "This F_i–O_i(-1) lies 0.78 eV above the lowest that was found at that charge, and so is metastable. The level between the two charges' lowest states is at 0.42 eV from the valence band's edge.", "In HSE06, DD-r²SCAN, HISS and r²SCAN the level lies outside the gap, so one of the two charges would give up its carrier to a band.", "In HSE06, DD-r²SCAN and r²SCAN the range of the hole's barrier includes an extension from a point at which two orbitals seem to mix, which tends to be too high."]}, "run_times": ["HSE06 relaxation and search for lower electronic states in our DFT code, 4 runs (218 atoms): 47 to 72 s each on one H100.", "HSE06 in our DFT code: both charges' relaxations, the points of both curves, and the searches for lower electronic states (218 atoms): 588 s on one H100.", "HSE06 relaxation of the perfect supercell, and band edges in the primitive cell, in our DFT code (216 atoms): 22 s on one H200.", "HSE06 electron–phonon couplings with the band edges in our DFT code (218 atoms): 645 s on one H100.", "DD-r²SCAN in our DFT code: both charges' relaxations, the points of both curves, and the searches for lower electronic states (218 atoms): 1,112 s on one H100.", "DD-r²SCAN relaxation of the perfect supercell, and band edges in the primitive cell, in our DFT code (216 atoms): 26 s on one H200.", "HISS in our DFT code: both charges' relaxations, the points of both curves, and the searches for lower electronic states (218 atoms): 662 s on one H100.", "HISS relaxation of the perfect supercell, and band edges in the primitive cell, in our DFT code (216 atoms): 36 s on one H200.", "r²SCAN in our DFT code: both charges' relaxations, the points of both curves, and the searches for lower electronic states (218 atoms): 5,825 s on 32 vCPUs (AMD EPYC 9755).", "r²SCAN relaxation of the perfect supercell, and band edges in the primitive cell, in our DFT code (216 atoms): 57 s on 32 vCPUs (AMD EPYC)."]}